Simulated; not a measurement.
{"formula": "C11H18N4S3", "space_group": "P2_1", "property": "relaxed structure and formation energy", "method": {"name": "r²SCAN+rVV10", "program": "dft", "known_error": "On molecular and organic crystals with hydrogen in our tests, none with a Hubbard U, it put 14 formation energies 0.1 eV per atom below their measured enthalpies, and made volumes 5% too small, on average. Its competing phases and elements may have used any of our builds. Put on one zero, their energies agreed within 0.13 meV per atom in nine of ten, but about one magnetic run in fifty ended in another state."}, "notes": ["The hull is built from a list of measured and predicted phases of these elements, in the same method. Most of those were relaxed by a learned potential and then loosely by DFT, which in a few left the potential's cell as it was.", "The formation energy leaves out zero-point energy, which matters with so much hydrogen.", "The cohesive energy is relative to free atoms, and not to free molecules.", "An organic compound can lie far above the hull and still keep, since its bonds change only over high barriers.", "The groups are judged by their atoms' distances, and leave out bonds to metals.", "A label such as C1 counts that element's sites, in the structure's order.", "The formation energy is relative to graphite, H₂ molecules, N₂ molecules and orthorhombic S₈.", "Our list of phases has no other structure of this formula, so none was compared.", "In a crystal of molecules, the gap in r²SCAN+rVV10 was typically 35 to 45% narrower than by G₀W₀ in our tests."], "structure": {"cell": {"a": 5.546, "b": 9.771, "c": 12.781, "beta": 101.36}, "sites": [["C", "2a", -0.0091, 0, 0.1651], ["C", "2a", 0.0332, 0.2916, 0.5925], ["C", "2a", 0.0296, 0.2896, 0.2428], ["C", "2a", 0.0597, 0.2126, 0.0604], ["C", "2a", 0.0977, 0.0597, 0.0733], ["C", "2a", 0.1448, 0.8723, 0.4906], ["C", "2a", 0.2242, 0.5812, 0.8104], ["C", "2a", 0.2322, 0.72, 0.6455], ["C", "2a", 0.3283, 0.3937, 0.1648], ["C", "2a", 0.3897, 0.7104, 0.2167], ["C", "2a", 0.4891, 0.5851, 0.2822], ["H", "2a", -0.0301, 0.8289, 0.3274], ["H", "2a", 0.0166, 0.6834, 0.4117], ["H", "2a", 0.0071, 0.0142, -0.0024], ["H", "2a", 0.0728, 0.3957, 0.8548], ["H", "2a", 0.1001, 0.9815, 0.4845], ["H", "2a", 0.1337, 0.7384, 0.968], ["H", "2a", 0.1658, 0.2534, 0.0041], ["H", "2a", 0.1336, -0.0056, 0.2375], ["H", "2a", 0.2199, 0.3027, 0.5782], ["H", "2a", 0.1938, 0.7221, 0.2161], ["H", "2a", 0.2924, 0.0347, 0.0838], ["H", "2a", 0.3323, 0.521, 0.7646], ["H", "2a", 0.3353, 0.8593, 0.4812], ["H", "2a", 0.3474, 0.6174, 0.8825], ["H", "2a", 0.3231, 0.0622, 0.7269], ["H", "2a", 0.416, 0.7007, 0.1346], ["H", "2a", 0.4837, 0.8027, 0.2517], ["H", "2a", 0.4911, 0.6024, 0.367], ["N", "2a", 0.1253, 0.8288, 0.5968], ["N", "2a", 0.1422, 0.6995, 0.7412], ["N", "2a", 0.1438, 0.2915, 0.1592], ["N", "2a", 0.3369, 0.4658, 0.2518], ["S", "2a", 0.1159, 0.4119, 0.3393], ["S", "2a", 0.4384, 0.6162, 0.6054], ["S", "2a", 0.5015, 0.4135, 0.0714]], "relaxed_in": "r²SCAN+rVV10", "before_relaxation": {"source": "a measured one from the Crystallography Open Database", "space_group": "P2_1", "cell": {"a": 5.615, "b": 10.066, "c": 13.048, "beta": 100.13}, "sites": [["C", "2a", 0.0082, 0, 0.1664], ["C", "2a", 0.0209, 0.2847, 0.5862], ["C", "2a", 0.0288, 0.2802, 0.2415], ["C", "2a", 0.0535, 0.2074, 0.0618], ["C", "2a", 0.0997, 0.0607, 0.073], ["C", "2a", 0.1482, 0.8598, 0.496], ["C", "2a", 0.2085, 0.5721, 0.805], ["C", "2a", 0.2255, 0.7111, 0.6459], ["C", "2a", 0.3197, 0.3835, 0.1617], ["C", "2a", 0.3963, 0.6904, 0.2127], ["C", "2a", 0.4845, 0.5677, 0.2736], ["H", "2a", 0.005, 0.8121, 0.3461], ["H", "2a", 0.01, 0.6912, 0.4222], ["H", "2a", 0.0213, 0.0164, 0.0101], ["H", "2a", 0.0356, 0.408, 0.8491], ["H", "2a", 0.1139, 0.9541, 0.489], ["H", "2a", 0.1189, 0.7219, 0.9595], ["H", "2a", 0.1334, 0.2412, 0.007], ["H", "2a", 0.1385, 0.001, 0.2261], ["H", "2a", 0.1852, 0.303, 0.5793], ["H", "2a", 0.2286, 0.7045, 0.2158], ["H", "2a", 0.2723, 0.0448, 0.0804], ["H", "2a", 0.2965, 0.512, 0.7672], ["H", "2a", 0.3139, 0.8456, 0.4866], ["H", "2a", 0.3161, 0.5985, 0.8683], ["H", "2a", 0.3543, 0.0461, 0.7385], ["H", "2a", 0.415, 0.6793, 0.1415], ["H", "2a", 0.489, 0.7657, 0.242], ["H", "2a", 0.495, 0.5856, 0.3473], ["N", "2a", 0.1201, 0.8154, 0.5997], ["N", "2a", 0.1368, 0.6909, 0.7408], ["N", "2a", 0.1381, 0.2833, 0.1576], ["N", "2a", 0.3255, 0.4538, 0.2449], ["S", "2a", 0.1118, 0.3992, 0.335], ["S", "2a", 0.4326, 0.6117, 0.6069], ["S", "2a", 0.491, 0.3984, 0.0688]]}}, "values": {"formation_energy_eV_per_atom": -0.078, "energy_above_hull_meV_per_atom": 173, "cohesive_energy_eV_per_atom": 4.39, "band_gap_eV": 2.64, "gap_is_direct": false, "least_direct_gap_eV": 2.94, "density_g_per_cm3": 1.48, "volume_Å3_per_atom": 9.43, "magnetic_order": "none", "covalent_groups_of_non_metals_per_formula_unit": {"C11H18N4S3": 1}, "dimensions_of_bonding": 0, "is_polar": true, "nearest_neighbours_Å": {"C–H": 1.09, "C–N": 1.31, "C–S": 1.68}, "neighbours": {"C1 and C5": "2 H at 1.09 Å (107° apart) and 2 C at 1.51 to 1.53 Å (C–C–C 113°)", "C2 and C10": "3 H at 1.09 Å and 1 C at 1.52 Å", "C3, C8 and C9": "2 N at 1.31 to 1.42 Å (109 to 126° apart) and 1 S at 1.68 to 1.72 Å", "C4, C6, C7 and C11": "2 H at 1.09 to 1.10 Å (108 to 109° apart), 1 N at 1.45 to 1.47 Å and 1 C at 1.51 to 1.52 Å (N–C–C 110 to 114°)", "H1, H2, H3, H4, H5, H6, H7, H8, H9, H10, H11, H12, H13, H14, H15, H16, H17 and H18": "1 C at 1.09 to 1.10 Å", "N1 and N4": "2 C at 1.31 to 1.45 Å (125 to 126° apart) and 1 S at 1.88 to 1.89 Å", "N2 and N3": "3 C at 1.34 to 1.47 Å", "S1": "1 C at 1.72 Å and 2 N at 1.88 and 1.89 Å", "S2 and S3": "1 C at 1.68 Å"}, "lowest_mixture_of_other_formulas": [{"formula": "(NH4)2S", "space_group": "Fm-3m", "share_of_atoms": 0.535, "formation_energy_eV_per_atom": -0.377, "structure_is_from": "OQMD"}, {"formula": "C", "share_of_atoms": 0.292}, {"formula": "(NH4)2S5", "space_group": "P2_1/c", "share_of_atoms": 0.104, "formation_energy_eV_per_atom": -0.3, "structure_is_from": "the Materials Project"}, {"formula": "CH4", "space_group": "I-43m", "share_of_atoms": 0.069, "formation_energy_eV_per_atom": -0.258, "structure_is_from": "the Materials Project"}], "energy_above_that_mixture_meV_per_atom": 173}, "measured": ["Measured at an unlisted temperature: a = 5.615 Å, b = 10.066 Å, c = 13.048 Å and β = 100.13° (Billing et al., Acta Crystallographica C, 1995; COD 2004132). The relaxed volume is 6.5% smaller. In the measured cell, the relaxed fractional coordinates put every atom but H within 0.14 Å of its measured place, and every H within 0.31 Å. A measured place of H is often rough, above all where it was found with X-rays, which hardly see H and put it too near the atom that it is bonded to."], "notes_on_the_results": {"notes": ["DFT reaches this structure both by itself and after a learned potential has taken the relaxation's first steps. No distortion of lower symmetry was looked for, except any that an order of spins or orbitals brings, so the crystal may be unstable against one.", "Its volume ends 6% smaller than in the measured structure from which it began. The calculation leaves out thermal and zero-point expansion.", "The strongest bonds, judged by their lengths, form separate C₁₁H₁₈N₄S₃ groups, and the shortest contact between those is H–H at 2.12 Å. Between atoms other than H it is C–N at 3.45 Å.", "No moments survive from a start with parallel spins.", "The band gap is indirect, from Γ to the zone-boundary point k = (0.5, 0, −0.5). The least direct gap lies at a point near k = (0.42, 0, −0.28). Here k is in the reciprocal axes of the conventional cell."]}, "run_times": {"relaxation_and_ground_state": ["The learned potential PET-MAD, first guess at the structure, which DFT may not use (72 atoms): 36 s on 4 vCPUs (AMD EPYC).", "r²SCAN+rVV10 single point, 2 runs (72 atoms, 16 k-points, spin-polarised): 18 to 36 s each on 16 vCPUs (Intel Xeon).", "r²SCAN+rVV10 relaxation, 4 runs (72 atoms): from 23 s (12 k-points, 7 steps) to 61 s (16 k-points, 13 steps) on 16 vCPUs (Intel Xeon), summing to 2.4 min.", "r²SCAN+rVV10 single point with band energies, 3 runs (72 atoms, 16 k-points): from 19 s (bands at 22 k-points) to 36 s (bands at 67 k-points) on 16 vCPUs (Intel Xeon), summing to 77 s.", "Together these used 76 vCPU-minutes."]}}